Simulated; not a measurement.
{"formula": "Cs3RuF6", "space_group": "C2/m", "property": "Bader charges", "method": {"name": "r²SCAN, with Bader's analysis of the density", "program": "our DFT code", "known_error": "In our tests on over 100 crystals, our DFT code's and VASP's mean charges of an element differed by 0.01 e in the median, and by about 0.3 e at most, in perchlorates, where our DFT code's match a calculation with all the electrons."}, "notes": ["A Bader charge is not an oxidation state: in a salt it's usually smaller, and in an alloy it also counts how the atoms share the space.", "Our own script averages the atoms' charges, and gives any maximum of the density on a bond between two like atoms of a non-metal or metalloid to those atoms.", "The remaining notes are on the crystal's structure and ground state.", "r²SCAN can choose the wrong magnetic order, or give one to a crystal that really has none."], "caution": "The crystal's structure or ground state is in some doubt; see the notes after the results.", "values": {"mean_charges_e": {"Cs": 0.92, "Ru": 1.78, "F": -0.76}, "mean_basin_volumes_Å3": {"Cs": 35.4, "Ru": 12.2, "F": 16.1}}, "structure": {"cell": {"a": 11.371, "b": 6.531, "c": 6.947, "beta": 123.33}, "sites": [["Cs", "2a", 0, 0, 0], ["Cs", "4i", 0.2379, 0, 0.7309], ["Ru", "2d", 0, 0.5, 0.5], ["F", "4i", 0.3, 0, 0.2295], ["F", "8j", 0.0447, 0.2825, 0.3441]], "relaxed_in": "r²SCAN", "starting_structure": "a calculated one from the Alexandria database"}, "ground_state": {"method": "r²SCAN", "program": "our DFT code", "energy_above_hull_meV_per_atom": 13, "magnetic_order": "ferromagnetic", "kind_of_order_is_decided_in_this_method": false}, "notes_on_the_results": {"notes": ["The remaining notes are on the crystal's structure and ground state.", "Learned potentials relaxed some other structures of this formula and put them higher, and DFT didn't calculate them, so one may still be lower.", "The magnetic order is undecided, since the lowest states are too close to rank with confidence.", "Without a U, the gap in r²SCAN of a compound with moments on an open d shell can be several times too narrow.", "The ground state leaves out spin–orbit coupling, which is strong on Ru, and can change or remove the moments, and with them the order and any gap."]}, "run_times": {"this_property": ["Our DFT code, r²SCAN single point with Bader charges (10 atoms, 196 k-points, spin-polarised): 32 s on 16 vCPUs (Intel Xeon)."]}}